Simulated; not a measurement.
{"material": "amorphous Sn₇₂Mg₁₅W₁₃ oxide", "family": "amorphous oxide semiconductors", "design": {"base": "Sn", "second": "W", "second_percent": 13, "third": "Mg", "third_percent": 15, "fourth": null, "fourth_percent": 0}, "nominal_atomic_percent": {"Mg": 5.03, "O": 66.44, "Sn": 24.16, "W": 4.36}, "method": "The learned potential PET-MAD-S 1.6 cooled 6 melts of about 99 atoms (starting temperature 3300 to 3500 K) at 72 to 78 K/ps, with its pressure corrected to DFT's, to 45% of their starting temperature, and then to 300 K in a few ps. r²SCAN+rVV10 then relaxed each glass's atoms and volume at 0 K. Springs kept the hot anions from pairing. So fast a quench leaves more disorder than a real glass has, and the composition may really crystallise or unmix. VASP then calculated the cells in r²SCAN+rVV10 at one k-point, without spin. A cell counts as relaxed if no force is over 0.15 eV/Å. A learned potential proposes how the ions follow a strain or a field, and directions in which it slides are pinned. That can leave one cell's modulus a fifth too high. The moduli are Voigt's averages, an upper bound. Neighbours are counted within 1.32 times the cation's usual distance to its three nearest anions, and their means are over the cations. The mean bond length averages each kind of bond's median. The formation energy is from the elements' crystals and molecules, whose runs had their own cutoff and k-meshes, with no correction. The electrons' responses are plain r²SCAN's. ε∞ is from our DFT code, by perturbation theory on a 3×3×3 mesh, with the cells as VASP had relaxed them. The ions' part of κ is VASP's, with Born charges from a finite field at one k-point. The spectrum is VASP's, of independent electrons on a 3×3×3 mesh, with the empty bands raised by HSE06's shift. Tauc's line is fitted where α is 30,000 to 200,000 per cm, and no gap is given where it ends well below the cells' lowest transitions. The index is at 633 nm, from our DFT code's ε∞, with that spectrum's dispersion.", "check_against_measurements": {"summary": "Against measurements on dense films and bulk glasses of oxides and oxynitrides, this method's mean error, and its root-mean-square error in a change, were: density 1% low and 5% (45 cases); Young's modulus 18% low and 21% (29 cases); index 1% high and 3% (34 cases); dielectric constant κ 3% low and 37% (76 cases); Tauc gap 13% low and 23% (31 cases, and 1 with no value). Over amorphous materials of all sorts, they were 1% high and 2% for 50 bond lengths, and 1% high and 13% for 53 coordination numbers. No formation energy or thermal conductivity was compared. Those cases had ε∞ from VASP's finite field at one k-point, so the index and κ with our DFT code's ε∞ haven't been compared with measurements.", "properties": {"density": {"bar": "met", "least_change_taken_as_resolved": "12%"}, "Young's modulus": {"bar": "missed, with an error in a change of 21% (23% among films), against a bar of 11% and 64% for predicting no change", "least_change_taken_as_resolved": "26%"}, "refractive index": {"bar": "missed, with an error in a change of 4.1% among films, against a bar of 3.5% and 19% for predicting no change", "least_change_taken_as_resolved": "7%"}, "dielectric constant κ": {"bar": "missed, with an error in a change of 37% (45% among films), against a bar of 15% and 90% for predicting no change", "least_change_taken_as_resolved": "57%"}, "mean bond length": {"bar": "missed, with an error in a change of 2.7% among films, against a bar of 2% and 22% for predicting no change", "least_change_taken_as_resolved": "4%"}, "mean coordination number": {"bar": "missed, with an error in a change of 13% (15% among films), against a bar of 10% and 69% for predicting no change", "least_change_taken_as_resolved": "17%"}}}, "density_g_per_cm3": {"mean": 6.226, "standard_error": 0.079, "cells": 6}, "youngs_modulus_gpa": {"mean": 107.398, "standard_error": 3.647, "cells": 6}, "refractive_index": {"mean": 2.057, "standard_error": 0.018, "cells": 4}, "static_dielectric_constant": {"mean": 15.209, "standard_error": 2.009, "cells": 4}, "tauc_gap_ev": {"mean": 3.093, "standard_error": 0.024, "cells": 4}, "mean_coordination": {"mean": 5.605, "standard_error": 0.051, "cells": 6}, "mean_bond_length_angstrom": {"mean": 2.031, "standard_error": 0.004, "cells": 6}, "formation_energy_ev_per_atom": {"mean": -1.946, "standard_error": 0.006, "cells": 6}, "reuss_lower_bound_on_youngs_modulus_gpa": 96.736, "neighbours": {"Mg": {"O": {"number": 5.167, "median_distance_angstrom": 2.04}}, "O": {"Mg": {"number": 0.391, "median_distance_angstrom": 2.04}, "Sn": {"number": 2.091, "median_distance_angstrom": 2.057}, "W": {"number": 0.348, "median_distance_angstrom": 1.86}}, "Sn": {"O": {"number": 5.75, "median_distance_angstrom": 2.057}}, "W": {"O": {"number": 5.308, "median_distance_angstrom": 1.86}}}, "spectrum": {"note": "Near and below the gap it includes the defect states that so fast a quench leaves.", "photon_energy_ev": [2.1, 2.6, 3.1, 3.6, 4.1, 4.6, 5.1, 5.6, 6.1], "epsilon_2": [0.0, 0.001, 0.034, 0.222, 0.558, 1.043, 1.509, 2.175, 2.766]}, "notes_on_the_results": {"remarks": ["HSE06's highest filled and lowest empty levels at Γ, which may be a defect's, lie 2.86, 3.12, 2.66, 3.08 eV apart in the cells. It puts the six levels on each side of the gap 1.12 eV further apart, on average, than r²SCAN does.", "Tauc's line is fitted to the cells' mean r²SCAN spectrum of independent electrons, raised by that much, where α is 30,000 to 200,000 cm⁻¹. α first reaches 10,000 cm⁻¹ at 3.45 eV and 100,000 cm⁻¹ at 4.60 eV.", "The cells' own indices are 2.050, 2.053, 2.105, 2.018, and those cells' mean density is 6.251 g/cm³."]}, "run_times": ["r²SCAN response to a field in our DFT code, 4 runs (98 to 102 atoms): 30 to 36 s each on one H100."]}